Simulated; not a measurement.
{"series": "Binding of C₃H₄N₂, to give M(III) with 1 × imidazole, at a net charge of +3", "what_changes": "the element M", "about": "These values are gathered from the members' own records, and the series may have further members that aren't given here. A pair of members is compared in the methods that have both. The methods disagree on it if two put it in opposite orders, each by more than any stated margin, and it's otherwise too close to tell if one is within that margin. Signs are counted likewise. A percentage is null where the mean size is within the margin. Agreement between methods doesn't show that they're right.", "quantities": [{"quantity": "log₁₀ K of binding, with 12 outer waters", "methods_and_checks": ["Single points in def2-TZVPD and SMD water, with any CCSD(T) in a local approximation (DLPNO) and near its basis limit, on B3LYP-D4's structures and vibrations of the lowest forms that a learned potential proposed, at 25 °C. Any CCSD(T) has ωB97M-V's outer waters. All methods share their arrangements, which scatter by about 6 kJ/mol a solute, so small differences between members may be chance. Against 553 binding constants that were measured, or follow from measured constants, ωB97M-V's values with 12 outer waters were 2.5 powers of ten off on average (50% of their mean size), with a mean error of +1.8. The other methods' average misses were: PBE0-D3(BJ) 3.3, r²SCAN-D4 2.9, CCSD(T) 2.5 (on 131). Between like-charged cases that differ only in the ion or the ligand, the 2741 changes were off by 67% of their measured mean size, and 92% of the 1754 of a power of ten or more had the right sign. Within one oxidation state, the 2708 changes were off by 67% of their measured mean size, and 92% of the 1736 of a power of ten or more had the right sign. The check of ωB97M-V, whose marks were 2 powers of ten, 50% and 85%, was missed."], "members": [{"member": "Cr", "note": "[Cr(H₂O)₆]³⁺ + C₃H₄N₂ ⇌ [Cr(C₃H₄N₂)(H₂O)₅]³⁺ + H₂O.", "ωB97M-V": 5.4, "PBE0-D3(BJ)": 5.3, "r²SCAN-D4": 4.7}, {"member": "Fe", "note": "[Fe(H₂O)₆]³⁺ + C₃H₄N₂ ⇌ [Fe(C₃H₄N₂)(H₂O)₅]³⁺ + H₂O.", "ωB97M-V": 3.4, "PBE0-D3(BJ)": 3.7, "r²SCAN-D4": 3.0}, {"member": "Co", "note": "[Co(H₂O)₆]³⁺ + C₃H₄N₂ ⇌ [Co(C₃H₄N₂)(H₂O)₅]³⁺ + H₂O. Its record lists a doubt.", "ωB97M-V": 11.0, "PBE0-D3(BJ)": 10.7, "r²SCAN-D4": 11.0, "CCSD(T)": 12.5}, {"member": "Ga", "note": "[Ga(H₂O)₆]³⁺ + C₃H₄N₂ ⇌ [Ga(C₃H₄N₂)(H₂O)₅]³⁺ + H₂O.", "ωB97M-V": 4.7, "PBE0-D3(BJ)": 4.7, "r²SCAN-D4": 3.5, "CCSD(T)": 5.1}, {"member": "Ru", "note": "[Ru(H₂O)₆]³⁺ + C₃H₄N₂ ⇌ [Ru(C₃H₄N₂)(H₂O)₅]³⁺ + H₂O.", "ωB97M-V": 8.2, "PBE0-D3(BJ)": 7.8, "r²SCAN-D4": 7.8}, {"member": "Rh", "note": "[Rh(H₂O)₆]³⁺ + C₃H₄N₂ ⇌ [Rh(C₃H₄N₂)(H₂O)₅]³⁺ + H₂O.", "ωB97M-V": 11.8, "PBE0-D3(BJ)": 12.3, "r²SCAN-D4": 12.1, "CCSD(T)": 13.3}, {"member": "In", "note": "[In(H₂O)₆]³⁺ + C₃H₄N₂ ⇌ [In(C₃H₄N₂)(H₂O)₅]³⁺ + H₂O.", "ωB97M-V": 6.3, "PBE0-D3(BJ)": 5.8, "r²SCAN-D4": 5.3, "CCSD(T)": 6.7}, {"member": "Ir", "note": "[Ir(H₂O)₆]³⁺ + C₃H₄N₂ ⇌ [Ir(C₃H₄N₂)(H₂O)₅]³⁺ + H₂O. Its record lists a doubt.", "ωB97M-V": 12.1, "PBE0-D3(BJ)": 12.7, "r²SCAN-D4": 12.4, "CCSD(T)": 13.4}, {"member": "Au", "note": "[Au(H₂O)₄]³⁺ + C₃H₄N₂ ⇌ [Au(C₃H₄N₂)(H₂O)₃]³⁺ + H₂O.", "ωB97M-V": 13.2, "PBE0-D3(BJ)": 13.4, "r²SCAN-D4": 12.8, "CCSD(T)": 14.6}, {"member": "Bi", "note": "[Bi(H₂O)₈]³⁺ + C₃H₄N₂ ⇌ [Bi(C₃H₄N₂)(H₂O)₇]³⁺ + H₂O.", "ωB97M-V": 3.3, "PBE0-D3(BJ)": 2.4, "r²SCAN-D4": 2.2}], "agreement": {"margin": 0.5, "all methods": {"on_each_member's_sign": {"agree": 10, "disagree": 0}, "on_each_pair's_order": {"agree": 40, "disagree": 0, "too_close_to_tell": 5}}, "PBE0-D3(BJ) against ωB97M-V": {"on_each_member's_sign": {"agree": 10, "disagree": 0}, "on_each_pair's_order": {"agree": 42, "disagree": 0, "too_close_to_tell": 3}, "mean_difference": -0.06, "mean_absolute_difference_as_percent_of_the_mean_size": 4.8, "mean_absolute_difference_in_changes_between_members_as_percent_of_their_mean_size": 12.5}, "r²SCAN-D4 against ωB97M-V": {"on_each_member's_sign": {"agree": 10, "disagree": 0}, "on_each_pair's_order": {"agree": 41, "disagree": 0, "too_close_to_tell": 4}, "mean_difference": -0.46, "mean_absolute_difference_as_percent_of_the_mean_size": 7.3, "mean_absolute_difference_in_changes_between_members_as_percent_of_their_mean_size": 14.3}, "CCSD(T) against ωB97M-V": {"on_each_member's_sign": {"agree": 6, "disagree": 0}, "on_each_pair's_order": {"agree": 14, "disagree": 0, "too_close_to_tell": 1}, "mean_difference": 1.08, "mean_absolute_difference_as_percent_of_the_mean_size": 11.0, "mean_absolute_difference_in_changes_between_members_as_percent_of_their_mean_size": 14.7}}}, {"quantity": "log₁₀ K of binding, with no outer waters", "methods_and_checks": ["Single points in def2-TZVPD and SMD water, with any CCSD(T) in a local approximation (DLPNO) and near its basis limit, on B3LYP-D4's structures and vibrations of the lowest forms that a learned potential proposed, at 25 °C. Each species' form was chosen by ωB97M-V, allowing for outer waters, and so needn't be its lowest without them, or in another method. Against 553 binding constants that were measured, or follow from measured constants, ωB97M-V's values with no outer waters were 9.3 powers of ten off on average (185% of their mean size), with a mean error of +9.3. The other methods' average misses were: PBE0-D3(BJ) 10.0, r²SCAN-D4 10.1, LC-ωPBE-D3(BJ) 10.4, CCSD(T) 9.1 (on 188). Between like-charged cases that differ only in the ion or the ligand, the 2741 changes were off by 121% of their measured mean size, and 93% of the 1754 of a power of ten or more had the right sign. Within one oxidation state, the 2708 changes were off by 120% of their measured mean size, and 93% of the 1736 of a power of ten or more had the right sign. The check of ωB97M-V, whose marks were 2 powers of ten, 50% and 85%, was missed."], "members": [{"member": "Cr", "note": "[Cr(H₂O)₆]³⁺ + C₃H₄N₂ ⇌ [Cr(C₃H₄N₂)(H₂O)₅]³⁺ + H₂O.", "ωB97M-V": 6.6, "PBE0-D3(BJ)": 7.5, "r²SCAN-D4": 6.6, "LC-ωPBE-D3(BJ)": 8.2}, {"member": "Fe", "note": "[Fe(H₂O)₆]³⁺ + C₃H₄N₂ ⇌ [Fe(C₃H₄N₂)(H₂O)₅]³⁺ + H₂O.", "ωB97M-V": 5.6, "PBE0-D3(BJ)": 6.5, "r²SCAN-D4": 5.9, "LC-ωPBE-D3(BJ)": 7.0}, {"member": "Co", "note": "[Co(H₂O)₆]³⁺ + C₃H₄N₂ ⇌ [Co(C₃H₄N₂)(H₂O)₅]³⁺ + H₂O. Its record lists a doubt.", "ωB97M-V": 10.6, "PBE0-D3(BJ)": 11.1, "r²SCAN-D4": 10.5, "LC-ωPBE-D3(BJ)": 12.5, "CCSD(T)": 12.1}, {"member": "Ga", "note": "[Ga(H₂O)₆]³⁺ + C₃H₄N₂ ⇌ [Ga(C₃H₄N₂)(H₂O)₅]³⁺ + H₂O.", "ωB97M-V": 6.3, "PBE0-D3(BJ)": 6.8, "r²SCAN-D4": 5.9, "LC-ωPBE-D3(BJ)": 7.5, "CCSD(T)": 6.8}, {"member": "Ru", "note": "[Ru(H₂O)₆]³⁺ + C₃H₄N₂ ⇌ [Ru(C₃H₄N₂)(H₂O)₅]³⁺ + H₂O.", "ωB97M-V": 12.0, "PBE0-D3(BJ)": 12.9, "r²SCAN-D4": 12.7, "LC-ωPBE-D3(BJ)": 13.1}, {"member": "Rh", "note": "[Rh(H₂O)₆]³⁺ + C₃H₄N₂ ⇌ [Rh(C₃H₄N₂)(H₂O)₅]³⁺ + H₂O.", "ωB97M-V": 13.4, "PBE0-D3(BJ)": 14.4, "r²SCAN-D4": 14.0, "LC-ωPBE-D3(BJ)": 15.1, "CCSD(T)": 14.9}, {"member": "In", "note": "[In(H₂O)₆]³⁺ + C₃H₄N₂ ⇌ [In(C₃H₄N₂)(H₂O)₅]³⁺ + H₂O.", "ωB97M-V": 6.7, "PBE0-D3(BJ)": 7.2, "r²SCAN-D4": 6.3, "LC-ωPBE-D3(BJ)": 7.8, "CCSD(T)": 7.0}, {"member": "Ir", "note": "[Ir(H₂O)₆]³⁺ + C₃H₄N₂ ⇌ [Ir(C₃H₄N₂)(H₂O)₅]³⁺ + H₂O. Its record lists a doubt.", "ωB97M-V": 14.7, "PBE0-D3(BJ)": 16.0, "r²SCAN-D4": 15.7, "LC-ωPBE-D3(BJ)": 16.3, "CCSD(T)": 16.0}, {"member": "Au", "note": "[Au(H₂O)₄]³⁺ + C₃H₄N₂ ⇌ [Au(C₃H₄N₂)(H₂O)₃]³⁺ + H₂O.", "ωB97M-V": 20.8, "PBE0-D3(BJ)": 21.9, "r²SCAN-D4": 20.8, "LC-ωPBE-D3(BJ)": 22.6, "CCSD(T)": 22.2}, {"member": "Bi", "note": "[Bi(H₂O)₈]³⁺ + C₃H₄N₂ ⇌ [Bi(C₃H₄N₂)(H₂O)₇]³⁺ + H₂O.", "ωB97M-V": 3.4, "PBE0-D3(BJ)": 4.0, "r²SCAN-D4": 3.0, "LC-ωPBE-D3(BJ)": 4.6}], "agreement": {"margin": 0.5, "all methods": {"on_each_member's_sign": {"agree": 10, "disagree": 0}, "on_each_pair's_order": {"agree": 40, "disagree": 0, "too_close_to_tell": 5}}, "PBE0-D3(BJ) against ωB97M-V": {"on_each_member's_sign": {"agree": 10, "disagree": 0}, "on_each_pair's_order": {"agree": 41, "disagree": 0, "too_close_to_tell": 4}, "mean_difference": 0.82, "mean_absolute_difference_as_percent_of_the_mean_size": 8.2, "mean_absolute_difference_in_changes_between_members_as_percent_of_their_mean_size": 5.4}, "r²SCAN-D4 against ωB97M-V": {"on_each_member's_sign": {"agree": 10, "disagree": 0}, "on_each_pair's_order": {"agree": 40, "disagree": 0, "too_close_to_tell": 5}, "mean_difference": 0.13, "mean_absolute_difference_as_percent_of_the_mean_size": 3.9, "mean_absolute_difference_in_changes_between_members_as_percent_of_their_mean_size": 9.6}, "LC-ωPBE-D3(BJ) against ωB97M-V": {"on_each_member's_sign": {"agree": 10, "disagree": 0}, "on_each_pair's_order": {"agree": 41, "disagree": 0, "too_close_to_tell": 4}, "mean_difference": 1.46, "mean_absolute_difference_as_percent_of_the_mean_size": 14.6, "mean_absolute_difference_in_changes_between_members_as_percent_of_their_mean_size": 5.8}, "CCSD(T) against ωB97M-V": {"on_each_member's_sign": {"agree": 6, "disagree": 0}, "on_each_pair's_order": {"agree": 14, "disagree": 0, "too_close_to_tell": 1}, "mean_difference": 1.08, "mean_absolute_difference_as_percent_of_the_mean_size": 9.0, "mean_absolute_difference_in_changes_between_members_as_percent_of_their_mean_size": 9.2}}}, {"quantity": "the product's shortest bond from the centre to that ligand, in Å", "methods_and_checks": ["B3LYP-D4 in C-PCM water, with no outer waters. Each species' form was chosen by ωB97M-V, allowing for outer waters, and so needn't be its lowest without them, or in another method."], "members": [{"member": "Cr", "note": "In [Cr(C₃H₄N₂)(H₂O)₅]³⁺.", "B3LYP-D4": 2.004}, {"member": "Fe", "note": "In [Fe(C₃H₄N₂)(H₂O)₅]³⁺.", "B3LYP-D4": 2.022}, {"member": "Co", "note": "In [Co(C₃H₄N₂)(H₂O)₅]³⁺.", "B3LYP-D4": 1.9}, {"member": "Ga", "note": "In [Ga(C₃H₄N₂)(H₂O)₅]³⁺.", "B3LYP-D4": 1.976}, {"member": "Ru", "note": "In [Ru(C₃H₄N₂)(H₂O)₅]³⁺.", "B3LYP-D4": 2.0}, {"member": "Rh", "note": "In [Rh(C₃H₄N₂)(H₂O)₅]³⁺.", "B3LYP-D4": 1.993}, {"member": "In", "note": "In [In(C₃H₄N₂)(H₂O)₅]³⁺.", "B3LYP-D4": 2.156}, {"member": "Ir", "note": "In [Ir(C₃H₄N₂)(H₂O)₅]³⁺.", "B3LYP-D4": 2.016}, {"member": "Au", "note": "In [Au(C₃H₄N₂)(H₂O)₃]³⁺.", "B3LYP-D4": 1.975}, {"member": "Bi", "note": "In [Bi(C₃H₄N₂)(H₂O)₇]³⁺.", "B3LYP-D4": 2.382}]}]}